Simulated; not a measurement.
{"material": "GaN with Er on 41.7% of the cation sites, stress-free", "wanted": "its permittivity, stiffness and piezoelectric constants", "series": ["GaN with 20 X on cation sites, in a cell of 48 formula units, stress-free: the element X changes", "GaN with n Er on cation sites, in a cell of 48 formula units, stress-free: the number n changes"], "method": "Plane-wave PAW DFT in our DFT code, at 0 K, in a neutral periodic cell of 48 formula units, Ga28Er20N48, with a smooth cutoff centred at 570 eV (510 in HSE06). Structures were searched with the learned potential PET-MAD, and relaxed on the forces of r²SCAN+rVV10. The cations are in one fixed quasi-random arrangement. The cell's a and c are relaxed, and it keeps its hexagonal shape. The 4f shell of Er is held in the core. Values in r²SCAN, PBEsol, LDA and HSE06 are each relaxed again in that functional, on its own lattice. Gaps are between the last filled and the first empty level on four k-points that include Γ, after a search for lower electronic states. Optical permittivities and Born charges are by perturbation theory, on k-points that our DFT code refines. The ions' harmonic response, the stiffness and the Berry phases are by finite differences on a shifted 2×2×2 k-mesh, and in HSE06 on those four points.", "definitions": "Permittivities are relative and at fixed strain, stiffnesses are at fixed field, and piezoelectric constants are the proper ones. All are those of one domain, with no part from moving walls, hopping defects or a change of phase. Axis 3 is c, from a cation to the anion that it bonds along c, and the tensors are averaged about it. d33f = e33/C33 and e31f = e31 − e33·C13/C33 are a clamped film's, kt² = e33²/(e33² + ε₀·ε33·C33), and the sound speed is the longitudinal one at open circuit. The effective polar frequency is that at which one vibration with all the Born charges' strength would give the ions' part of the permittivity. The shifts are means along axis 3, for a field or a strain along it, and linearity is tested only there. Coordinations are Hoppe's effective ones.", "known_errors": ["Mean errors of r²SCAN+rVV10 against measurements at room temperature, with marks that were set beforehand: undoped wurtzites' stiffness, 5% on 15 values (mark 10%); undoped wurtzites' piezoelectric constants, 17% on 6 values (mark 20%); undoped wurtzites' static permittivity, 8% on 5 values (mark 15%); d33 in wurtzite alloys other than AlScN, 57% on 4 values (mark 30%), which misses; their gain in d33, 37% on 6 changes with doping (mark 50%); wurtzites' optical permittivity, 12% on 11 values (mark 10%) and 37% on 5 changes with doping (mark 50%), which misses.", "For GaN alone, the sizes were off by these amounts: static permittivity +0 to +1% (2 values); stiffness −2 to +5% (5 values); optical permittivity +1% (1 value).", "Most alloys' measured values are films' or resonators', and laboratories differ by up to about half, so that error may not all be the method's. Strained films, GaN's piezoelectric constants and hosts other than AlN, GaN and ZnO weren't checked against measurements.", "Against denser k-meshes, in three alloys, the semilocal permittivities, stiffnesses and e33 moved by 0.2% at most, and the shears' e by under 2%.", "In 8 polar cells VASP, along our DFT code's patterns of shifts, differed on average by 12.6% in the ions' part of ε33, 1.2% in e33 and 0.3% in C33.", "In 12 nitride alloys, the standard deviation between two or three quasi-random arrangements was 0 to 8% in e33, 1 to 12% in d33f and 0 to 5% in ε33."], "phases": {"wurtzite": {"static_permittivity_33": {"r²SCAN+rVV10": 14.05, "r²SCAN": 14.07, "PBEsol": 14.75, "LDA": 14.37, "HSE06": 13.69}, "static_permittivity_11": {"r²SCAN+rVV10": 11.33, "r²SCAN": 11.42, "PBEsol": 11.88, "LDA": 11.55, "HSE06": 11.03}, "optical_permittivity_33": {"r²SCAN+rVV10": 6.11, "r²SCAN": 6.08, "PBEsol": 6.71, "LDA": 6.6, "HSE06": 5.69}, "optical_permittivity_11": {"r²SCAN+rVV10": 6.04, "r²SCAN": 6.0, "PBEsol": 6.58, "LDA": 6.5, "HSE06": 5.6}, "e33_C_per_m2": {"r²SCAN+rVV10": 1.94, "r²SCAN": 1.83, "PBEsol": 1.9, "LDA": 1.99, "HSE06": 1.86}, "e31_C_per_m2": {"r²SCAN+rVV10": -0.61, "r²SCAN": -0.57, "PBEsol": -0.58, "LDA": -0.61, "HSE06": -0.58}, "e15_C_per_m2": {"r²SCAN+rVV10": -0.32, "r²SCAN": -0.29, "PBEsol": -0.3, "LDA": -0.33, "HSE06": -0.29}, "d33_pm_per_V": {"r²SCAN+rVV10": 21.7, "r²SCAN": 19.7, "PBEsol": 22.5, "LDA": 23.0, "HSE06": 19.8}, "d31_pm_per_V": {"r²SCAN+rVV10": -9.2, "r²SCAN": -8.3, "PBEsol": -9.4, "LDA": -9.7, "HSE06": -8.3}, "d15_pm_per_V": {"r²SCAN+rVV10": -5.3, "r²SCAN": -4.8, "PBEsol": -5.2, "LDA": -5.5, "HSE06": -4.5}, "d33f_pm_per_V": {"r²SCAN+rVV10": 10.11, "r²SCAN": 9.55, "PBEsol": 10.5, "LDA": 10.36, "HSE06": 9.72}, "e31f_C_per_m2": {"r²SCAN+rVV10": -1.83, "r²SCAN": -1.69, "PBEsol": -1.79, "LDA": -1.91, "HSE06": -1.71}, "thickness_coupling_kt2_percent": {"r²SCAN+rVV10": 13.6, "r²SCAN": 12.3, "PBEsol": 13.3, "LDA": 13.9, "HSE06": 13.0}, "C33_GPa": {"r²SCAN+rVV10": 192, "r²SCAN": 192, "PBEsol": 181, "LDA": 192, "HSE06": 192}, "C11_GPa": {"r²SCAN+rVV10": 226, "r²SCAN": 224, "PBEsol": 217, "LDA": 230, "HSE06": 228}, "C12_GPa": {"r²SCAN+rVV10": 126, "r²SCAN": 121, "PBEsol": 120, "LDA": 130, "HSE06": 120}, "C13_GPa": {"r²SCAN+rVV10": 121, "r²SCAN": 117, "PBEsol": 116, "LDA": 125, "HSE06": 116}, "C44_GPa": {"r²SCAN+rVV10": 61, "r²SCAN": 61, "PBEsol": 58, "LDA": 60, "HSE06": 64}, "sound_speed_along_c_km_per_s": {"r²SCAN+rVV10": 5.41, "r²SCAN": 5.39, "PBEsol": 5.25, "LDA": 5.34, "HSE06": 5.42}, "gap_eV": {"r²SCAN+rVV10": 2.2, "r²SCAN": 2.21, "PBEsol": 1.78, "LDA": 1.94, "HSE06": 2.94}, "lattice_constants_A": {"r²SCAN+rVV10": [3.438, 5.312], "r²SCAN": [3.445, 5.337], "PBEsol": [3.437, 5.314], "LDA": [3.405, 5.261], "HSE06": [3.45, 5.335]}, "what_explains_them_in_r²SCAN+rVV10": {"c_over_a": 1.545, "mean_u": 0.3916, "least_and_most_buckling_of_a_column_A": [0.35, 0.74], "volume_per_cation_site_A3": 27.19, "density_g_per_cm3": 7.595, "by_element": {"Ga": {"coordination": 3.9, "bond_A": 1.978, "bader_charge_e": 1.61, "born_charge_11_33_e": [2.75, 2.81], "shift_against_N_pm_per_MV_per_cm": 0.31, "shift_against_N_pm_per_percent_of_strain": 0.82}, "Er": {"coordination": 4.0, "bond_A": 2.213, "bader_charge_e": 1.9, "born_charge_11_33_e": [2.98, 3.28], "shift_against_N_pm_per_MV_per_cm": 0.49, "shift_against_N_pm_per_percent_of_strain": 2.4}, "N": {"coordination": 3.6, "bond_A": 2.042, "bader_charge_e": -1.73, "born_charge_11_33_e": [-2.85, -3.0]}}, "largest_shear_stress_that_the_held_shape_leaves_GPa": 0.9, "effective_polar_frequency_11_33_per_cm": [477, 411], "ions'_part_of_the_permittivity_33": {"linear": 7.94, "between fields of ±1 MV/cm": 7.94}, "with_the_ions_clamped": {"e33_C_per_m2": -0.78, "C33_GPa": 322}, "ions'_part_of_e33_C_per_m2": {"linear": 2.72, "between strains of ±0.5%": 2.72}}}}, "changes": {"from": "GaN, stress-free", "the wurtzite phase's static permittivity along c": {"r²SCAN+rVV10": 3.51, "r²SCAN": 3.44, "PBEsol": 3.56, "LDA": 3.67, "HSE06": 3.41, "methods_agree_on_the_sign": "yes"}, "the wurtzite phase's e33, in C/m²": {"r²SCAN+rVV10": 1.15, "r²SCAN": 1.1, "PBEsol": 1.15, "LDA": 1.18, "HSE06": 1.09, "methods_agree_on_the_sign": "yes"}, "the wurtzite phase's d33 with its plane clamped, in pm/V": {"r²SCAN+rVV10": 8.15, "r²SCAN": 7.73, "PBEsol": 8.54, "LDA": 8.38, "HSE06": 7.8, "methods_agree_on_the_sign": "yes"}, "the wurtzite phase's thickness coupling kt², in %": {"r²SCAN+rVV10": 12.0, "r²SCAN": 10.9, "PBEsol": 11.8, "LDA": 12.2, "HSE06": 11.4, "methods_agree_on_the_sign": "yes"}, "the wurtzite phase's C33, in GPa": {"r²SCAN+rVV10": -212, "r²SCAN": -207, "PBEsol": -201, "LDA": -217, "HSE06": -209, "methods_agree_on_the_sign": "yes"}}, "r²SCAN+rVV10_structure_of_the_wurtzite_phase": {"cell_A": [[10.315, 0.0, 0.0], [0.0, 11.911, 0.0], [0.0, 0.0, 10.624]], "fractional_positions": {"Ga": "0.9992 0.0065 0.9897; 0.1675 0.2387 0.9938; 0.9900 0.0088 0.5070; 0.1449 0.2554 0.5093; 0.9929 0.1694 0.7536; 0.1572 0.4102 0.7529; 0.9917 0.6684 0.2634; 0.1523 0.9213 0.2574; 0.9875 0.4937 0.5163; 0.9930 0.6702 0.7442; 0.1583 0.9207 0.7486; 0.3350 0.1753 0.2619; 0.5047 0.4080 0.2653; 0.5165 0.2486 0.5077; 0.5014 0.7517 0.9991; 0.5191 0.9230 0.2547; 0.5048 0.9107 0.7505; 0.8350 0.2503 0.9921; 0.6807 0.0015 0.5098; 0.8350 0.2507 0.5169; 0.6782 0.1635 0.7481; 0.8310 0.4154 0.7514; 0.6601 0.4941 0.9974; 0.8409 0.9092 0.2572; 0.6848 0.4997 0.5089; 0.8322 0.7440 0.5073; 0.6749 0.6674 0.7572; 0.8429 0.9194 0.7420", "Er": "0.0047 0.1536 0.2461; 0.1567 0.4084 0.2446; 0.9924 0.4943 0.9781; 0.1482 0.7640 0.0111; 0.1474 0.7598 0.4898; 0.3328 0.9985 0.0115; 0.5035 0.2524 0.9974; 0.3366 0.0075 0.4721; 0.3263 0.1596 0.7307; 0.5110 0.4181 0.7311; 0.3360 0.4957 0.0046; 0.3368 0.6752 0.2474; 0.3269 0.4894 0.4898; 0.5191 0.7565 0.5038; 0.3269 0.6753 0.7525; 0.6776 0.9966 0.9852; 0.6722 0.1617 0.2582; 0.8306 0.4192 0.2538; 0.8318 0.7541 0.9897; 0.6703 0.6646 0.2392", "N": "0.9970 0.9802 0.1751; 0.1823 0.2328 0.1792; 0.9889 0.1688 0.4559; 0.1342 0.4093 0.4498; 0.9993 0.0080 0.6902; 0.1415 0.2557 0.6914; 0.9987 0.1687 0.9421; 0.1676 0.3945 0.9407; 0.9966 0.5217 0.1846; 0.1498 0.7595 0.2282; 0.9779 0.6501 0.4494; 0.1402 0.9405 0.4348; 0.9960 0.4998 0.7061; 0.1438 0.7617 0.7004; 0.9982 0.6672 0.9236; 0.1543 0.9342 0.9309; 0.3389 0.0041 0.2302; 0.4913 0.2511 0.2093; 0.3300 0.1967 0.4554; 0.5279 0.4095 0.4576; 0.3348 0.9736 0.6875; 0.5191 0.2355 0.6920; 0.3259 0.1674 0.9358; 0.5091 0.4231 0.9335; 0.3454 0.4892 0.2253; 0.5062 0.7733 0.1869; 0.3352 0.6734 0.4584; 0.5308 0.9314 0.4359; 0.3131 0.4932 0.7021; 0.5212 0.7502 0.7075; 0.3338 0.6787 0.9701; 0.5010 0.9033 0.9325; 0.6832 0.9862 0.1941; 0.8401 0.2505 0.1757; 0.6787 0.1646 0.4653; 0.8341 0.4087 0.4641; 0.6739 0.9974 0.6981; 0.8342 0.2514 0.7006; 0.6829 0.1719 0.9331; 0.8104 0.4072 0.9360; 0.6470 0.4863 0.1820; 0.8498 0.7559 0.1978; 0.6856 0.6538 0.4452; 0.8379 0.9140 0.4484; 0.6918 0.5140 0.6916; 0.8324 0.7540 0.6957; 0.6529 0.6556 0.9474; 0.8567 0.9246 0.9213"}}, "run_times": ["one phase's search with PET-MAD, and its r²SCAN+rVV10 relaxations in our DFT code (96 atoms): 234 s on 4 vCPUs (AMD EPYC).", "one phase's search with PET-MAD, and its r²SCAN+rVV10 relaxations in our DFT code (96 atoms): 215 s on 8 vCPUs (AMD EPYC).", "r²SCAN+rVV10 relaxations and responses to fields and strains, for 1 phase, in our DFT code (96 atoms): 144 s on one H200.", "the phases relaxed again in r²SCAN, in our DFT code, with steps from PET-MAD (96 atoms): 66 s on 4 vCPUs (AMD EPYC).", "r²SCAN relaxations and responses to fields and strains, for 1 phase, in our DFT code (96 atoms): 101 s on one H200.", "the phases relaxed again in PBEsol, in our DFT code, with steps from PET-MAD (96 atoms): 78 s on 4 vCPUs (AMD EPYC).", "PBEsol relaxations and responses to fields and strains, for 1 phase, in our DFT code (96 atoms): 91 s on one H200.", "the phases relaxed again in LDA, in our DFT code, with steps from PET-MAD (96 atoms): 73 s on 4 vCPUs (AMD EPYC).", "LDA relaxations and responses to fields and strains, for 1 phase, in our DFT code (96 atoms): 77 s on one H200.", "HSE06 relaxations and responses to fields and strains, for 1 phase, in our DFT code (96 atoms): 301 s on one H100."]}